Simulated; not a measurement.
{"title": "The residual resistivity of Al (fcc) with Ga on sites of Al, 5.8 for each 100 of all its sites", "composition, at.%": {"Al": 94.2, "Ga": 5.8}, "the perfect crystal": "Al (fcc), Fm-3m (225)", "series": ["The residual resistivity of Al (fcc) with Ga on sites of Al", "The residual resistivity of Al (fcc) with defects, about 6 for each 100 of all the crystal's sites", "The residual resistivity of metals with Ga on sites of the host, about 6 for each 100 of all the crystal's sites"], "method": "The Kubo–Greenwood formula, summed by our own script on the levels and velocities of plane-wave PAW DFT in VASP 6.6.1, in r²SCAN, PBEsol and LDA, all on structures that PBEsol relaxed at 400 eV on 2×2×2 k-points. Each method has one self-consistent run on each cell, on 8 other inequivalent k-points, at 400 eV, with a Gaussian smearing of 0.1 eV and the PBE PAW datasets Al and Ga. The runs have no spin, and no moments were tried. A periodic cell conducts perfectly by itself, so each one's conductivity, as a mean over directions, was summed with an added scattering rate η of 0.1 to 0.5 eV (a Lorentzian's half width), and fitted to 1/(ρ + aη) + cη. The result is the cells' mean ρ, and the extrapolation is our own. The atoms are at rest, so it leaves out phonons, as well as grain boundaries, surfaces, spin–orbit coupling and localisation beyond the cell.", "structures found by": "Three supercells of different shapes each had 208 Al sites. In each, 12 random Al atoms were replaced by Ga. Each cell was shaken and relaxed on the learned potential PET-MAD, and PBEsol then relaxed its atoms and its cell. The disorder is frozen in, and wasn't annealed. We didn't calculate whether the crystal would hold so much, or would hold it in this form, so a real film may instead have other defects, clusters or a second phase.", "our tests": "We compared about 680 of our results with about 3 defects for each 100 sites, in PBEsol, with the dilute limit by another method and program, which they needn't match exactly. In hosts with ample carriers, about 530 defects with no spin gave a median of 0.99 times that limit, with four fifths between 0.78 and 1.22 times, and all between 0.3 and 2.5. Another 70 weak scatterers, whose limit is under 5 µΩ·cm, gave 0.8 to 2.3 times, and 34 that were run with spin 0.2 to 1.9. In semimetals and other hosts with few carriers, 46 gave 0.1 to 3.3 times. That leaves out the cases that we call unresolved and ten whose guests lay in another place, and no larger amount was compared. The functionals share these errors, so their spread is no bound on them.", "lab check": "This method narrowly passed its lab check on crystals. r²SCAN (or PBEsol, for three with moments) was off by a factor of 1.32 on average, where our limit for passing is 1.35, against the measured residual resistivities of 21 crystals with 2 to 26% of vacancies or solutes. It gave 0.6 to 1.3 times the measured value, but 3.5 times for one nitride whose perfect crystal is unstable. It put in the right order all ten pairs that differ only in amount, and whose measured values differ by over 20%. None had interstitials or exchanged atoms, and none was of NiAl, TiN, Ru, Mo, Rh or Ir.", "doubts": ["Some of these results are doubtful; see the notes after them."], "results": {"r²SCAN": {"the residual resistivity, in µΩ·cm": 1.3, "the same from each cell alone, µΩ·cm": [1.4, 1.1, 1.3], "the same from η of 0.2 to 0.6 eV, µΩ·cm": 1.5, "the same for the perfect crystal, which should give zero, µΩ·cm": 0.0, "states at the Fermi level, per eV and atom": 0.38, "the perfect crystal's states there": 0.41}, "PBEsol": {"the residual resistivity, in µΩ·cm": 1.1, "the same from each cell alone, µΩ·cm": [1.2, 1.0, 1.1], "the same from η of 0.2 to 0.6 eV, µΩ·cm": 1.4, "the same for the perfect crystal, which should give zero, µΩ·cm": 0.1, "states at the Fermi level, per eV and atom": 0.4, "the perfect crystal's states there": 0.43}, "LDA": {"the residual resistivity, in µΩ·cm": 1.1, "the same from each cell alone, µΩ·cm": [1.2, 1.0, 1.1], "the same from η of 0.2 to 0.6 eV, µΩ·cm": 1.4, "the same for the perfect crystal, which should give zero, µΩ·cm": 0.1, "states at the Fermi level, per eV and atom": 0.4, "the perfect crystal's states there": 0.42}}, "the methods' range, as % of their mean": 17, "the resistivity over the number of defects for each 100 of all the sites, µΩ·cm": {"r²SCAN": 0.23, "PBEsol": 0.19, "LDA": 0.19}, "each element's rough share of the states at the Fermi level within the atoms' spheres, in r²SCAN, %": {"Al": 85, "Ga": 15}, "the relaxed cells, in PBEsol": {"density, g/cm³": 3.02, "the perfect crystal's density, g/cm³": 2.76, "swelling over the perfect crystal with as many sites, % by volume (unsure by 0.5 points or more)": 0.0, "the largest principal strain of any cell against the perfect crystal, at equal volumes, % (unsure by up to 2 points)": 0.2, "rms move of the atoms from their sites, Å": 0.01, "shortest and typical distance from an atom of the first element to the nearest of the second, Å": {"Ga–Ga": [2.9, 3.63], "Ga–Al": [2.81, 2.83], "Al–Al": [2.82, 2.83]}}, "the first cell": {"vectors, Å": [[4.015, -10.071, 10.053], [4.014, -8.053, -12.059], [14.066, 6.048, 0.0]], "atoms, Å": [["Al", 18.08, -4.02, -10.05], ["Al", 18.08, -6.04, -8.04], ["Al", 18.08, -8.05, -6.03], ["Al", 16.08, -12.08, -4.01], ["Al", 18.08, -10.06, -4.02], ["Al", 20.09, -8.04, -4.02], ["Al", 16.06, -14.11, -2.0], ["Al", 20.1, -10.06, -2.01], ["Al", 12.05, -6.04, -10.05], ["Al", 14.06, -4.03, -10.04], ["Al", 16.08, -2.01, -10.04], ["Al", 10.03, -10.06, -8.05], ["Al", 12.06, -8.06, -8.05], ["Al", 14.06, -6.04, -8.04], ["Al", 16.07, -4.03, -8.03], ["Al", 10.04, -12.08, -6.03], ["Al", 12.05, -10.07, -6.03], ["Al", 14.06, -8.06, -6.03], ["Al", 16.07, -6.04, -6.03], ["Al", 18.07, -4.03, -6.04], ["Al", 10.04, -14.1, -4.02], ["Al", 12.05, -12.08, -4.01], ["Al", 14.06, -10.06, -4.01], ["Al", 16.07, -8.04, -4.01], ["Al", 18.07, -6.04, -4.02], ["Al", 10.03, -16.12, -2.01], ["Al", 12.04, -14.1, -2.01], ["Al", 14.07, -12.08, -2.02], ["Al", 16.07, -10.06, -2.01], ["Al", 18.09, -8.05, -2.01], ["Al", 16.07, -12.07, 0.0], ["Al", 18.09, -10.06, 0.01], ["Al", 20.09, -8.05, 0.01], ["Al", 6.02, -8.06, -10.05], ["Al", 8.02, -6.04, -10.06], ["Al", 10.04, -4.02, -10.04], ["Al", 6.02, -10.07, -8.04], ["Al", 8.03, -8.04, -8.05], ["Al", 10.05, -6.04, -8.04], ["Al", 12.06, -4.03, -8.04], ["Al", 14.06, -2.01, -8.04], ["Al", 16.07, 0.01, -8.03], ["Al", 6.02, -12.09, -6.04], ["Al", 8.03, -10.07, -6.03], ["Al", 12.06, -6.04, -6.02], ["Al", 14.06, -4.03, -6.03], ["Al", 16.07, -2.01, -6.04], ["Al", 8.04, -12.09, -4.02], ["Al", 10.03, -10.07, -4.02], ["Al", 12.06, -8.05, -4.01], ["Al", 14.06, -6.03, -4.02], ["Al", 16.08, -4.02, -4.02], ["Al", 8.03, -14.1, -2.01], ["Al", 10.03, -12.08, -2.02], ["Al", 12.04, -10.05, -2.02], ["Al", 14.06, -8.05, -2.01], ["Al", 16.07, -6.03, -2.01], ["Al", 18.08, -4.02, -2.0], ["Al", 8.03, -16.11, 0.0], ["Al", 10.02, -14.11, -0.01], ["Al", 14.06, -10.06, -0.01], ["Al", 18.09, -6.03, 0.0], ["Al", 16.09, -10.05, 2.02], ["Al", 18.09, -8.04, 2.02], ["Al", 4.01, -8.06, -8.04], ["Al", 6.0, -6.05, -8.04], ["Al", 6.03, -8.05, -6.03], ["Al", 8.03, -6.05, -6.02], ["Al", 10.05, -4.04, -6.02], ["Al", 12.07, -2.01, -6.02], ["Al", 14.07, 0.0, -6.03], ["Al", 8.03, -8.05, -4.01], ["Al", 10.04, -6.03, -4.01], ["Al", 12.06, -4.03, -4.02], ["Al", 14.06, -2.02, -4.02], ["Al", 6.02, -12.09, -2.0], ["Al", 8.03, -10.07, -2.0], ["Al", 10.04, -8.04, -2.01], ["Al", 12.05, -6.03, -2.01], ["Al", 14.06, -4.02, -2.01], ["Al", 16.07, -2.02, -2.0], ["Al", 8.04, -12.08, 0.0], ["Al", 10.03, -10.05, 0.0], ["Al", 12.05, -8.06, 0.0], ["Al", 14.05, -6.03, 0.0], ["Al", 16.07, -4.02, 0.0], ["Al", 8.04, -14.1, 2.02], ["Al", 10.04, -12.08, 2.01], ["Al", 12.05, -10.07, 2.02], ["Al", 14.05, -8.06, 2.02], ["Al", 16.07, -6.03, 2.02], ["Al", 18.08, -4.02, 2.02], ["Al", 14.07, -10.05, 4.04], ["Al", 16.07, -8.04, 4.02], ["Al", 18.08, -6.03, 4.02], ["Al", 4.01, -6.04, -6.03], ["Al", 6.01, -4.03, -6.02], ["Al", 8.03, -2.01, -6.02], ["Al", 4.01, -8.06, -4.02], ["Al", 6.01, -6.05, -4.01], ["Al", 8.03, -4.03, -4.03], ["Al", 10.06, -2.01, -4.03], ["Al", 12.07, 0.01, -4.02], ["Al", 14.06, 2.03, -4.02], ["Al", 6.03, -8.05, -2.0], ["Al", 8.03, -6.03, -2.0], ["Al", 10.05, -4.03, -2.01], ["Al", 12.05, -2.01, -2.01], ["Al", 14.05, 0.01, -2.01], ["Al", 6.03, -10.07, 0.0], ["Al", 8.03, -8.05, 0.0], ["Al", 10.05, -6.04, 0.0], ["Al", 12.05, -4.02, 0.01], ["Al", 14.05, -2.02, 0.0], ["Al", 6.03, -12.08, 2.01], ["Al", 8.03, -10.07, 2.01], ["Al", 10.05, -8.06, 2.01], ["Al", 12.05, -6.04, 2.01], ["Al", 14.06, -4.02, 2.02], ["Al", 16.07, -2.02, 2.02], ["Al", 8.04, -12.08, 4.02], ["Al", 10.04, -10.06, 4.02], ["Al", 12.05, -8.05, 4.02], ["Al", 14.06, -6.04, 4.03], ["Al", 16.07, -4.02, 4.03], ["Al", 14.07, -8.05, 6.03], ["Al", 16.07, -6.04, 6.03], ["Al", 18.08, -4.02, 6.03], ["Al", 6.02, -14.09, 4.02], ["Al", 4.02, -4.02, -4.02], ["Al", 6.02, -2.01, -4.03], ["Al", 8.03, 0.01, -4.03], ["Al", 4.03, -6.04, -2.01], ["Al", 6.02, -4.03, -2.01], ["Al", 10.06, 0.01, -2.01], ["Al", 12.05, 2.02, -2.01], ["Al", 14.06, 4.04, -2.01], ["Al", 4.02, -8.06, 0.0], ["Al", 6.01, -6.04, 0.0], ["Al", 8.03, -4.03, 0.01], ["Al", 10.05, -2.0, 0.01], ["Al", 12.06, 0.01, 0.0], ["Al", 14.06, 2.03, 0.0], ["Al", 6.02, -8.06, 2.01], ["Al", 8.03, -6.05, 2.0], ["Al", 10.05, -4.03, 2.01], ["Al", 12.05, -2.01, 2.01], ["Al", 14.06, 0.0, 2.02], ["Al", 6.03, -10.07, 4.02], ["Al", 8.03, -8.05, 4.02], ["Al", 10.05, -6.04, 4.02], ["Al", 12.05, -4.02, 4.02], ["Al", 14.06, -2.01, 4.02], ["Al", 16.07, 0.0, 4.02], ["Al", 6.02, -12.09, 6.03], ["Al", 8.03, -10.07, 6.03], ["Al", 10.04, -8.05, 6.03], ["Al", 12.06, -6.05, 6.04], ["Al", 14.06, -4.02, 6.04], ["Al", 16.07, -2.01, 6.03], ["Al", 12.05, -8.06, 8.05], ["Al", 14.06, -6.05, 8.04], ["Al", 16.08, -4.02, 8.03], ["Al", 2.01, -4.01, -2.01], ["Al", 4.02, -2.01, -2.01], ["Al", 6.02, 0.01, -2.01], ["Al", 4.02, -4.02, 0.0], ["Al", 6.02, -2.01, 0.01], ["Al", 8.04, 0.01, 0.0], ["Al", 10.05, 2.02, 0.0], ["Al", 12.06, 4.03, 0.0], ["Al", 4.02, -6.05, 2.02], ["Al", 6.01, -4.03, 2.0], ["Al", 8.03, -2.0, 1.99], ["Al", 10.05, 0.01, 2.01], ["Al", 12.06, 2.02, 2.02], ["Al", 4.02, -8.06, 4.02], ["Al", 6.02, -6.05, 4.02], ["Al", 10.05, -2.01, 4.02], ["Al", 12.05, 0.0, 4.02], ["Al", 6.03, -8.06, 6.03], ["Al", 8.03, -6.04, 6.04], ["Al", 12.07, -2.0, 6.04], ["Al", 6.02, -10.07, 8.04], ["Al", 8.03, -8.06, 8.04], ["Al", 10.05, -6.06, 8.05], ["Al", 2.01, -2.02, 0.0], ["Al", 4.01, 0.0, 0.0], ["Al", 6.03, 2.02, 0.01], ["Al", 2.01, -4.02, 2.02], ["Al", 4.01, -2.01, 2.01], ["Al", 6.02, 0.01, 2.01], ["Al", 4.02, -4.03, 4.02], ["Al", 4.02, -6.04, 6.03], ["Al", 4.01, -8.06, 8.04], ["Al", 14.06, 6.04, 0.0], ["Ga", 18.08, -12.08, -2.01], ["Ga", 10.05, -8.05, -6.03], ["Ga", 12.04, -12.06, -0.03], ["Ga", 16.07, -8.04, 0.01], ["Ga", 14.09, -12.06, 2.04], ["Ga", 8.01, -4.05, -8.03], ["Ga", 6.02, -10.07, -4.02], ["Ga", 16.07, 0.01, -4.01], ["Ga", 16.07, 0.01, -0.01], ["Ga", 8.04, -2.01, -2.01], ["Ga", 8.02, -4.03, 4.0], ["Ga", 10.07, -4.03, 6.06]]}, "notes_on_the_results": {"doubts": ["In PBEsol and LDA a higher range of η moves the value by over 20%."]}, "run_times": ["relaxations with the learned potential PET-MAD, and not DFT, 4 runs (208 atoms): 39 to 49 s each on 4 vCPUs (AMD EPYC, Intel Xeon).", "PBEsol relaxation, in VASP, 4 runs (208 atoms): 161 to 260 s each on 32 vCPUs (AMD EPYC).", "r²SCAN single point with optical matrix elements, in VASP, 6 runs (208 atoms): 614 to 2,285 s each on 32 vCPUs (AMD EPYC, Intel Xeon).", "PBEsol single point with optical matrix elements, in VASP, 6 runs (208 atoms): 307 to 763 s each on 32 vCPUs (AMD EPYC, Intel Xeon).", "LDA single point with optical matrix elements, in VASP, 6 runs (208 atoms): 200 to 846 s each on 32 vCPUs (AMD EPYC, Intel Xeon)."]}